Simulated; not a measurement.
{"formula": "Mg3Pd4Ga2", "space_group": "P-3m1", "property": "orbital make-up of the electronic states", "method": {"name": "r²SCAN, with Löwdin's projections of the states", "program": "our DFT code", "known_error": "In our tests on 61 crystals, our DFT code and VASP agreed within 0.05 eV on a centre and 1 point on a share nine times in ten, but another choice of orbitals often changes a share by 10 to 60% of itself, and typically moves a centre by 0.1 eV, or by 0.3 for an early metal's d and 0.7 for a metal's p."}, "notes": ["Our DFT code projects the states on free atoms' orbitals, made orthogonal by Löwdin's method, and our own script averages over energy, so counts and shares are approximate.", "A shell's centre is the mean energy of the middle 80% of its filled states, over all its element's atoms, and its marks are the means around their 10% and 90% points. Its count includes its share of the bonds, so a formally empty shell has one too.", "Energies are from the Fermi level, and states are counted down to −12 eV, or −17 for Ga 4s and Ga 4p. A shell may have gaps between its marks, so its centre is a mean and needn't be a level. Weight in a distant band can pull a mark far out, and the centre too.", "Densities of states are of both spins, and are converged to about 5%, except beside narrow peaks and in dips. Those at the Fermi level are averaged over about 0.1 eV, so beside a steep edge they take in its tail.", "The rest of the states lies in shells that aren't named, such as most elements' outer s, or in no orbital, as between the atoms. Most metals' empty p shells aren't projected on, so their neighbours' counts and shares take in part of that weight."], "values": {"filled_shells": {"Pd 4d": {"electrons_per_atom": 9.5, "centre_eV": -3.45, "lower_mark_eV": -4.9, "upper_mark_eV": -2.1}, "Ga 4s": {"electrons_per_atom": 1.3, "centre_eV": -6.92, "lower_mark_eV": -8.8, "upper_mark_eV": -1.6}, "Ga 4p": {"electrons_per_atom": 2.7, "centre_eV": -3.42, "lower_mark_eV": -5.9, "upper_mark_eV": -0.4}}, "states_at_the_fermi_level_per_eV_per_atom": 0.36, "mean_states_per_eV_per_atom_in_ranges_from_the_fermi_level": {"−1.5 to 0 eV": 0.31, "−0.3 to 0 eV": 0.38, "0 to 0.3 eV": 0.34, "0 to 1.5 eV": 0.28}, "shares_at_the_fermi_level_percent": {"Ga 4p": 37, "Pd 4d": 32, "Ga 4s": 5, "the rest": 26}, "states_at_the_fermi_level_per_eV_per_atom_of_its_element": {"Pd 4d": 0.25, "Ga 4s": 0.086, "Ga 4p": 0.6}}, "structure": {"cell": {"a": 4.384, "c": 8.334}, "sites": [["Mg", "1a", 0, 0, 0], ["Mg", "2d", "1/3", "2/3", 0.4259], ["Pd", "2c", 0, 0, 0.3243], ["Pd", "2d", "1/3", "2/3", 0.1068], ["Ga", "2d", "1/3", "2/3", 0.7879]], "relaxed_in": "r²SCAN", "starting_structure": "a calculated one from the Alexandria database"}, "ground_state": {"method": "r²SCAN", "program": "our DFT code", "energy_above_hull_meV_per_atom": 35, "magnetic_order": "none"}, "notes_on_the_results": {"notes": ["Within 1.5 eV of the Fermi level the density of states, per eV and atom and averaged over about 0.1 eV, is highest (0.48) at −0.35 eV. It stays above half of that from −0.53 to +1.23 eV. Within 1.5 eV of the Fermi level it is lowest (0.21) at −0.65 eV.", "The remaining notes are on the crystal's structure and ground state.", "The crystal's relaxation began in space group C2/m with 9 atoms in the primitive cell, and ended within 0.03 Å of the higher symmetry of space group P-3m1."]}, "run_times": {"this_property": ["Our DFT code, r²SCAN single point with density of states (9 atoms, 405 k-points, 2,312-point k-mesh for the density of states): 37 s on 16 vCPUs (AMD EPYC)."]}}